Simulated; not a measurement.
{"formula": "C16H20F12O4", "space_group": "P-1", "property": "spin–orbit splittings at the band edges", "method": {"name": "r²SCAN with spin–orbit coupling", "program": "dft", "known_error": "In our tests on 11 semiconductors with no atom heavier than tellurium, r²SCAN's split-off energies were typically 5% under the measured ones (in Carrier and Wei, arXiv:cond-mat/0403409), while its gaps are usually too narrow, and its spin splittings have had only one test against measurement (Sakano et al., arXiv:1205.3005)."}, "notes": ["The bands, and so the gap, were made self-consistent with spin–orbit coupling, with no atom moved.", "The crystal has an inversion, which with time reversal keeps every level twofold, so no band's spins are split.", "The remaining notes are on the crystal's structure and ground state.", "In a crystal of molecules, the gap in r²SCAN+rVV10 was typically 35 to 45% narrower than by G₀W₀ in our tests."], "structure": {"cell": {"a": 5.399, "b": 9.457, "c": 9.636, "alpha": 99.64, "beta": 104.06, "gamma": 93.23}, "sites": [["C", "2i", 0.0462, 0.4346, 0.3046], ["C", "2i", 0.0624, 0.3736, 0.1476], ["C", "2i", 0.128, 0.215, 0.1373], ["C", "2i", 0.2313, 0.6156, 0.0906], ["C", "2i", 0.2753, 0.4602, 0.1088], ["C", "2i", 0.3118, 0.142, 0.5474], ["C", "2i", 0.3204, 0.0844, 0.6867], ["C", "2i", 0.4452, 0.8513, 0.1927], ["H", "2i", 0.0694, 0.6557, 0.129], ["H", "2i", 0.1535, 0.0863, 0.4579], ["H", "2i", 0.1487, 0.1075, 0.7243], ["H", "2i", 0.2695, 0.8736, 0.227], ["H", "2i", 0.2877, 0.2566, 0.563], ["H", "2i", 0.3127, 0.4024, 0.0094], ["H", "2i", 0.322, 0.9673, 0.6684], ["H", "2i", 0.438, 0.8934, 0.0927], ["H", "2i", 0.4505, 0.4641, 0.1947], ["H", "2i", 0.4899, 0.1282, 0.5142], ["O", "2i", 0.1888, 0.627, 0.9381], ["O", "2i", 0.4573, 0.6982, 0.1654], ["F", "2i", 0.0241, 0.4308, 0.6866], ["F", "2i", 0.0481, 0.87, 0.8307], ["F", "2i", 0.1272, 0.6438, 0.6538], ["F", "2i", 0.1357, 0.161, -0.0001], ["F", "2i", 0.2729, 0.4405, 0.4011], ["F", "2i", 0.3571, 0.203, 0.2248]], "relaxed_in": "r²SCAN+rVV10", "starting_structure": "a measured one from the Crystallography Open Database"}, "values": {"r²SCAN_gap_without_the_coupling_eV": 6.95, "r²SCAN_gap_with_the_coupling_eV": 6.95, "valence_top_at": "Γ", "conduction_bottom_at": "Γ", "valence_spin_splitting_meV": 0, "valence_spin_splitting_coefficient_α_eV_Å": 0, "conduction_spin_splitting_meV": 0, "conduction_spin_splitting_coefficient_α_eV_Å": 0}, "ground_state": {"method": "r²SCAN+rVV10", "program": "dft", "energy_above_hull_meV_per_atom": 273, "magnetic_order": "none"}, "notes_on_the_results": {"notes": ["Without the coupling, neither edge is a threefold level that lies clear of the other bands, so no split-off energy is given.", "The remaining notes are on the crystal's structure and ground state.", "Its volume ends 7% smaller than in the measured structure from which it began. The calculation leaves out thermal and zero-point expansion."]}, "run_times": {"this_property": ["r²SCAN single point, 2 runs (52 atoms): 5 s (20 k-points) and 16 s (84 k-points) on 16 vCPUs (Intel Xeon).", "r²SCAN single point with band energies, 2 runs (52 atoms, 20 k-points): 7 s (bands at 16 k-points) and 14 s (bands at 68 k-points) on 16 vCPUs (Intel Xeon).", "r²SCAN+SOC single point with band energies (52 atoms, 20 k-points, with a search for the band edges over many further k-points): 21 s on 16 vCPUs (Intel Xeon).", "Together these used 17 vCPU-minutes."]}}